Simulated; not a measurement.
{"formula": "IrPd2Al8", "space_group": "C2/m", "property": "electric field gradients and quadrupole couplings", "method": {"name": "r²SCAN", "program": "our DFT code", "known_error": "These runs use's own PAW data, which differ from the ground state's."}, "notes": ["The gradients are for atoms at rest. Vzz is the tensor's principal value of largest size. A coupling is the size of eQVzz/h, for the isotope's tabulated quadrupole moment Q (Stone, IAEA, INDC(NDS)-0833, 2021). A site's number counts its element's sites in the structure's order.", "Spin–orbit coupling is left out, which can move the gradients at and beside Ir. In our tests it moved some heavy elements' by next to nothing, and Bi's in Bi₂Se₃ by over half."], "caution": "Some of these results are doubtful; see the notes after them.", "structure": {"cell": {"a": 17.002, "b": 4.31, "c": 4.963, "beta": 107.09}, "sites": [["Ir", "2a", 0, 0, 0], ["Pd", "4i", 0.3157, 0, 0.4063], ["Al", "4i", 0.0834, 0, 0.6642], ["Al", "4i", 0.152, 0, 0.2481], ["Al", "4i", 0.2549, 0, 0.8436], ["Al", "4i", 0.4655, 0, 0.7234]], "relaxed_in": "r²SCAN", "starting_structure": "a calculated one from the Alexandria database"}, "values": {"sites": {"Ir": {"Vzz_1e21_V_per_m2": 19.8, "asymmetry": 0.83, "Vzz_axis": "at 47° to its shortest bond (to Al)", "isotope": "191Ir", "quadrupole_coupling_size_MHz": 390, "highest_NQR_line_MHz": 216}, "Pd": {"Vzz_1e21_V_per_m2": 3.49, "asymmetry": 0.65, "isotope": "105Pd", "quadrupole_coupling_size_MHz": 55.7, "highest_NQR_line_MHz": 15.6}, "Al1": {"Vzz_1e21_V_per_m2": -3.46, "asymmetry": 0.03, "isotope": "27Al", "quadrupole_coupling_size_MHz": 12.3, "highest_NQR_line_MHz": 3.68}, "Al2": {"Vzz_1e21_V_per_m2": -2.5, "asymmetry": 0.24, "isotope": "27Al", "quadrupole_coupling_size_MHz": 8.84, "highest_NQR_line_MHz": 2.62}, "Al3": {"Vzz_1e21_V_per_m2": -1.1, "asymmetry": 0.99, "isotope": "27Al", "quadrupole_coupling_size_MHz": 3.89, "highest_NQR_line_MHz": 1.03}, "Al4": {"Vzz_1e21_V_per_m2": 3.64, "asymmetry": 0.02, "isotope": "27Al", "quadrupole_coupling_size_MHz": 12.9, "highest_NQR_line_MHz": 3.87}}}, "ground_state": {"method": "r²SCAN", "program": "our DFT code", "energy_above_hull_meV_per_atom": 69, "magnetic_order": "none"}, "notes_on_the_results": {"notes": ["By Löwdin's projections in our DFT code, Ir's d orbitals hold 8.26 electrons, and dxy + dx²−y² − (dxz + dyz)/2 − dz² is +0.04, with z along the axis of Vzz. These counts move charge from anions to cations, so they compare only between sites with like neighbours, and to about 0.03 electron. A positive imbalance makes Vzz more positive, but uneven p orbitals, which aren't counted, often outweigh it.", "The gradient at Pd is what is left of large parts that cancel. In our repeats of gradients over 0.3 × 10²¹ V/m² that passed our other checks, our DFT code's and VASP's sizes differed by over a quarter at 3 of 36 sites of Pd.", "The gradient at Ir is less sure than the known error says.", "At Pd, Al1, Al2, Al3 and Al4, a coarser mesh of k-points may change the gradient by up to a quarter, or by 0.04 × 10²¹ V/m² where it is small.", "Where the asymmetry is near 1, Vzz's sign and axis say little."]}, "run_times": {"this_property": ["Our DFT code, r²SCAN single point with electric field gradients (11 atoms, 1,125 k-points): 83 s on 4 vCPUs (Intel Xeon).", "Our DFT code, r²SCAN single point with electric field gradients on a coarser k-mesh as a check (11 atoms, 480 k-points): 36 s on 4 vCPUs (Intel Xeon).", "Our DFT code, r²SCAN single point (11 atoms, 480 k-points): 13 s on 16 vCPUs (Intel Xeon).", "Together these used 11 vCPU-minutes."]}}